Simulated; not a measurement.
{"guest": "H", "face": "Rh(111)", "about": "H on the face and between the atoms under it. That bears on whether it gathers at the face of a growing film of Rh, or is buried in it. The face was cut from the crystal with a = 3.81 Å. In r²SCAN+rVV10 a thinner clean slab has a lower magnetic state, which isn't used.", "coverage": "8 H atoms in the cell, or 14.2 on each nm². One goes under the face while the others stay on their sites.", "method": "Plane-wave PAW DFT in VASP 6.6.1, with its usual datasets at 450 eV. rev-vdW-DF2 made the structures, from the proposals of the learned potential PET-MAD. RPBE, BEEF-vdW and r²SCAN+rVV10 are single points on those, with all lengths scaled to each one's own lattice. The face is an ideal one, in a small cell with no other defect, and energies are electronic unless they say otherwise. The slab is Rh54, 10.9 Å thick with its lowest 18 atoms held, in a cell of 0.56 nm² by 24.5 Å. Its k-mesh is 3×3 for structures and 4×4 shifted for energies, which are extrapolated from a Gaussian smearing of 0.2 eV, and have a dipole correction. The slab's runs have no spin, and each state was tested for a magnet from one start in rev-vdW-DF2. Against rev-vdW-DF2's, lengths are +1.2% in RPBE, +1.2% in BEEF-vdW, -0.3% in r²SCAN+rVV10. A depth is measured from the surface that a ball of radius 4 Å traces as it rolls over the film's nuclei. An atom is on the face where that is negative, shallow down to 2.15 Å, and deep from there to 4.3 Å.", "search": "PET-MAD relaxed 64 layers on the lone atom's sites, and DFT 2 of them. The layer is the lowest whose atoms all stay apart and on the face. The atom that goes under is PET-MAD's most weakly bound, among those whose removal moves no other by over 0.9 Å, if there are any. PET-MAD relaxed 374 starts of that atom, on the face and under it, and found 30 minima that leave the other atoms on their sites. DFT relaxed the lowest few of each zone. A zone's state is the lowest that ended there. Any structure in which whole planes of the film had slid was set aside, even if lower, since these values are for the unfaulted film. PET-MAD then tried 96 bands between near minima, and 48 pushes of the atom. A top is the highest saddle that DFT converged on the lowest route that was found between two states, and was followed down on both sides. A route may begin at any site on the face whose depth is less than −0.8 Å, since moves along the face are taken to be easier. A lower state or route may exist, and a hop this near the face needn't have the bulk's barrier.", "known_errors": ["Our check against measurements, mostly quoted ones, had only lone atoms in pure metals, with no halogen and only two on a lattice site. It added the interstitials' zero-point energies. For the deepest H's energy against the enthalpy of solution in the bulk, in 14 cases (H), rev-vdW-DF2 was off by a mean 0.11 eV (24% of their mean size), and by 21% in the changes between them, which met our mark. The first figure is 42% in RPBE, 52% in BEEF-vdW and 23% in r²SCAN+rVV10. For the face's state against the deepest, beside the enthalpy of segregation, in 15 cases (C, S, Si and H), rev-vdW-DF2 was off by a mean 0.29 eV (23% of their mean size), and by 56% in the changes between them, which missed our mark. The first figure is 25% in RPBE, 25% in BEEF-vdW and 30% in r²SCAN+rVV10. Those on a lattice site were off by 0.70 eV (50%) and 0.75 eV (79%), against measurements that we had marked beforehand as weak.", "For the barriers against measured ones, most of which are of diffusion in the bulk and were set beside the inner hop's, in 15 cases (C, H, N and O), rev-vdW-DF2 was off by a mean 0.24 eV (18% of their mean size), and by 34% in the changes between them, which missed our mark. The first figure is 17% in RPBE, 19% in BEEF-vdW and 19% in r²SCAN+rVV10.", "In random samples, the differences between a case's states and tops moved by a mean 0.01 eV (1% of their mean size) and at most 0.10 eV, in 174 cases, with two more k-points each way in rev-vdW-DF2. Lone atoms' formation energies then moved by a mean 0.01 eV (1% of their mean size) and at most 0.14 eV, in 171 cases. The Bader charges' grid wasn't tested.", "Our DFT code, a second code with its own datasets, differed on the energies between states and tops by a mean 0.02 eV (1% of their mean size) and at most 0.14 eV, in 122 cases, and in r²SCAN+rVV10 by a mean 0.02 eV (1% of their mean size) and at most 0.15 eV, in 122 cases. It didn't repeat the formation energies.", "On lattice sites, a larger slab moved those differences in rev-vdW-DF2 by a mean 0.11 eV (13% of their mean size) and at most 0.53 eV, in 18 cases, and the formation energies by a mean 0.09 eV (5% of their mean size) and at most 0.59 eV, in 20 cases.", "Between the atoms, a larger slab moved those differences in rev-vdW-DF2 by a mean 0.08 eV (4% of their mean size) and at most 0.37 eV, in 9 cases, and the formation energies by a mean 0.05 eV (4% of their mean size) and at most 0.20 eV, in 9 cases.", "With three times the starts, on the same potential, 1 of 119 states and 1 of 15 tops were new or over 0.05 eV lower."], "states": {"on the face": {"mean_formation_energy_eV": {"from": "½ H2, in the gas", "rev-vdW-DF2": -0.49, "RPBE": -0.34, "BEEF-vdW": -0.28, "r²SCAN+rVV10": -0.58, "range": "0.30 eV, 71% of their mean size", "signs": "agree"}, "in_rev-vdW-DF2": {"depth_Å": -1.25, "height_over_the_clean_face's_outermost_atoms_Å": 1.01, "nearest_neighbours_Å": {"Rh": [1.84, 1.84, 1.84]}, "nearest_other_guest_Å": 2.7, "bader_charge_e": -0.12, "largest_move_of_a_film_atom_Å": 0.06, "strain_energy_of_the_film_without_its_guests_on_the_structures_mesh_eV": 0.1, "wavenumbers_cm-1": "809 810 1142", "it_and_its_neighbours_Å": "H 0.00 0.00 1.01; Rh -1.36 0.78 0.05; Rh 1.36 0.78 0.04; Rh 0.00 -1.57 0.04; H -1.34 -2.34 1.02; H 1.36 2.33 1.02; H -1.36 2.33 1.02; H 2.70 0.01 1.02; H -2.70 0.01 1.02; H 1.34 -2.34 1.02; H 4.04 -2.33 1.03"}}, "shallow": {"energy_over_that_on_the_face_eV": {"rev-vdW-DF2": 0.68, "RPBE": 0.6, "BEEF-vdW": 0.6, "r²SCAN+rVV10": 0.71, "range": "0.11 eV, 17% of their mean size", "signs": "agree"}, "in_rev-vdW-DF2": {"depth_Å": 0.69, "height_over_the_clean_face's_outermost_atoms_Å": -0.92, "nearest_neighbours_Å": {"Rh": [1.86, 1.86, 1.86, 2.02, 2.02, 2.02]}, "nearest_other_guest_Å": 3.33, "bader_charge_e": -0.07, "largest_move_of_a_film_atom_Å": 0.07, "strain_energy_of_the_film_without_its_guests_on_the_structures_mesh_eV": 0.21, "wavenumbers_cm-1": "654 741 751", "it_and_its_neighbours_Å": "H 0.00 0.00 -0.92; Rh -1.37 0.79 0.07; Rh 0.00 -1.58 0.07; Rh 1.37 0.79 0.07; Rh -1.37 -0.79 -2.18; Rh 0.00 1.58 -2.18; Rh 1.37 -0.79 -2.18; H -1.34 -2.34 1.04; H 1.35 2.33 1.04; H -1.35 2.33 1.04; H 2.69 0.00 1.04; H -2.69 0.00 1.04; H 1.34 -2.34 1.04; H -4.04 -2.33 1.04"}}, "deep": {"energy_over_that_on_the_face_eV": {"rev-vdW-DF2": 0.75, "RPBE": 0.69, "BEEF-vdW": 0.68, "r²SCAN+rVV10": 0.79, "range": "0.11 eV, 15% of their mean size", "signs": "agree"}, "in_rev-vdW-DF2": {"depth_Å": 3.21, "height_over_the_clean_face's_outermost_atoms_Å": -3.27, "nearest_neighbours_Å": {"Rh": [1.91, 1.93, 1.93, 1.96, 1.96, 1.96]}, "nearest_other_guest_Å": 4.58, "bader_charge_e": -0.06, "largest_move_of_a_film_atom_Å": 0.09, "strain_energy_of_the_film_without_its_guests_on_the_structures_mesh_eV": 0.2, "wavenumbers_cm-1": "595 598 646", "it_and_its_neighbours_Å": "H 0.00 0.00 -3.27; Rh -1.37 -0.79 -4.35; Rh 0.01 1.59 -4.37; Rh 1.38 -0.79 -4.37; Rh -1.36 0.79 -2.11; Rh 1.38 0.79 -2.12; Rh 0.01 -1.58 -2.11; H 1.37 -0.77 1.04; H 0.01 -3.13 1.03; H 1.35 3.87 1.04; H -2.70 1.57 1.03; H 0.02 1.57 1.04; H 4.03 -0.77 1.04; H -1.34 -0.77 1.04"}}}, "barriers": {"rates": "By transition-state theory for one atom, at kT/h over the highest in free energy of the top and the two states, with no tunnelling or count of equivalent paths. Only that atom vibrates, harmonically and as in rev-vdW-DF2, with modes under 50 cm⁻¹ raised to that. At a top it has the two modes across its own motion.", "°C": [200, 300, 400], "from the face to the shallow state": {"route": "PET-MAD's route has 1 saddle. DFT tried the tops of 3 routes.", "inward": {"barrier_eV": {"rev-vdW-DF2": 0.83, "RPBE": 0.73, "BEEF-vdW": 0.75, "r²SCAN+rVV10": 0.86, "range": "0.13 eV, 16% of their mean size"}, "rev-vdW-DF2_zero_point_change_to_the_top_eV": 0.03, "rev-vdW-DF2_prefactor_at_300_°C_per_s": "8.8e+12", "log10_rate_constant_per_s": {"rev-vdW-DF2": [3.7, 5.3, 6.5], "RPBE": [4.8, 6.2, 7.2], "BEEF-vdW": [4.6, 6.1, 7.1], "r²SCAN+rVV10": [3.4, 5.1, 6.3], "range": [1.4, 1.1, 0.9]}}, "outward": {"barrier_eV": {"rev-vdW-DF2": 0.15, "RPBE": 0.13, "BEEF-vdW": 0.15, "r²SCAN+rVV10": 0.14, "range": "0.02 eV, 14% of their mean size"}, "rev-vdW-DF2_zero_point_change_to_the_top_eV": 0.07, "rev-vdW-DF2_prefactor_at_300_°C_per_s": "7.1e+12", "log10_rate_constant_per_s": {"rev-vdW-DF2": [10.4, 10.9, 11.2], "RPBE": [10.7, 11.1, 11.3], "BEEF-vdW": [10.5, 10.9, 11.2], "r²SCAN+rVV10": [10.5, 11.0, 11.2], "range": [0.3, 0.2, 0.1]}}, "top_in_rev-vdW-DF2": {"depth_Å": -0.11, "height_over_the_clean_face's_outermost_atoms_Å": -0.16, "nearest_neighbours_Å": {"Rh": [1.67, 1.67, 1.67]}, "nearest_other_guest_Å": 2.97, "bader_charge_e": -0.12, "largest_move_of_a_film_atom_Å": 0.12, "strain_energy_of_the_film_without_its_guests_on_the_structures_mesh_eV": 0.27, "wavenumbers_cm-1": "1651 1653", "it_and_its_neighbours_Å": "H 0.00 0.00 -0.16; Rh -1.44 0.83 0.06; Rh 0.00 -1.66 0.06; Rh 1.44 0.83 0.06; H -1.36 -2.34 1.05; H 1.34 2.35 1.05; H -1.34 2.35 1.05; H 2.71 -0.01 1.05; H -2.71 -0.01 1.05; H 1.37 -2.34 1.05; H -4.04 -2.33 1.04"}, "minima_on_its_two_sides_in_rev-vdW-DF2": {"outer": {"is": "on the face", "depth_Å": -1.25, "eV_against_the_top_on_the_structures_mesh": -0.82}, "inner": {"is": "shallow", "depth_Å": 0.68, "eV_against_the_top_on_the_structures_mesh": -0.15}}}, "from the shallow state to the deep state": {"route": "PET-MAD's route has 6 saddles, of which DFT tried the highest 4.", "inward": {"barrier_eV": {"rev-vdW-DF2": 0.5, "RPBE": 0.47, "BEEF-vdW": 0.46, "r²SCAN+rVV10": 0.5, "range": "0.04 eV, 8% of their mean size"}, "rev-vdW-DF2_zero_point_change_to_the_top_eV": 0.07, "rev-vdW-DF2_prefactor_at_300_°C_per_s": "7.1e+12", "log10_rate_constant_per_s": {"rev-vdW-DF2": [6.8, 7.9, 8.6], "RPBE": [7.1, 8.1, 8.8], "BEEF-vdW": [7.2, 8.2, 8.9], "r²SCAN+rVV10": [6.8, 7.9, 8.6], "range": [0.4, 0.3, 0.3]}}, "outward": {"barrier_eV": {"rev-vdW-DF2": 0.42, "RPBE": 0.38, "BEEF-vdW": 0.38, "r²SCAN+rVV10": 0.41, "range": "0.04 eV, 10% of their mean size"}, "rev-vdW-DF2_zero_point_change_to_the_top_eV": 0.09, "rev-vdW-DF2_prefactor_at_300_°C_per_s": "6.0e+12", "log10_rate_constant_per_s": {"rev-vdW-DF2": [7.4, 8.3, 9.0], "RPBE": [7.8, 8.7, 9.3], "BEEF-vdW": [7.8, 8.7, 9.3], "r²SCAN+rVV10": [7.4, 8.4, 9.0], "range": [0.4, 0.4, 0.3]}}, "top_in_rev-vdW-DF2": {"depth_Å": 1.91, "height_over_the_clean_face's_outermost_atoms_Å": -2.15, "nearest_neighbours_Å": {"Rh": [1.67, 1.67, 1.67]}, "nearest_other_guest_Å": 3.18, "bader_charge_e": -0.1, "largest_move_of_a_film_atom_Å": 0.12, "strain_energy_of_the_film_without_its_guests_on_the_structures_mesh_eV": 0.46, "wavenumbers_cm-1": "1616 1620", "it_and_its_neighbours_Å": "H 0.00 0.00 -2.15; Rh -1.45 -0.84 -2.14; Rh 1.45 -0.84 -2.14; Rh 0.00 1.67 -2.14; H 2.70 0.02 1.03; H 1.34 -2.35 1.03; H -1.34 -2.35 1.03; H -1.37 2.33 1.03; H 1.37 2.33 1.03; H -2.70 0.02 1.03; H 0.00 0.00 1.02"}, "minima_on_its_two_sides_in_rev-vdW-DF2": {"outer": {"is": "shallow", "depth_Å": 0.86, "eV_against_the_top_on_the_structures_mesh": -0.44}, "inner": {"is": "deep", "depth_Å": 2.47, "eV_against_the_top_on_the_structures_mesh": -0.15}}}}, "run_times": ["rev-vdW-DF2 single points on a crystal at several volumes in VASP (1 atoms): 361 s on 16 vCPUs (AMD EPYC).", "RPBE single points on a crystal at several volumes in VASP (1 atoms): 28 s on 16 vCPUs (Intel Xeon).", "BEEF-vdW single points on a crystal at several volumes in VASP (1 atoms): 242 s on 16 vCPUs (Intel Xeon).", "r²SCAN+rVV10 single points on a crystal at several volumes in VASP (1 atoms): 82 s on 16 vCPUs (AMD EPYC).", "a search with the learned potential PET-MAD, 9 runs (54 to 62 atoms): 9 to 2,066 s each on 16 vCPUs (AMD EPYC, Intel Xeon).", "rev-vdW-DF2 relaxation of a slab in VASP, with the learned potential PET-MAD choosing the steps, 16 runs (54 to 62 atoms): 687 to 2,144 s each on 16 vCPUs (AMD EPYC, Intel Xeon).", "rev-vdW-DF2 single point on a slab in VASP, with Bader's charges by critic2, 9 runs (54 to 62 atoms): 654 to 1,516 s each on 16 vCPUs (AMD EPYC, Intel Xeon).", "RPBE, BEEF-vdW and r²SCAN+rVV10 single points on a slab in VASP, 6 runs (54 to 62 atoms): 2,144 to 5,596 s each on 16 vCPUs (AMD EPYC, Intel Xeon).", "rev-vdW-DF2 test for spin in VASP (54 atoms): 7,492 s on 16 vCPUs (AMD EPYC).", "rev-vdW-DF2 test for spin, force constants of a guest, and single point without it in VASP, 6 runs (62 atoms): 2,060 to 4,744 s each on 16 vCPUs (AMD EPYC, Intel Xeon).", "rev-vdW-DF2 search for a saddle in VASP, with the learned potential PET-MAD choosing the steps, 7 runs (62 atoms): 1,388 to 2,786 s each on 16 vCPUs (AMD EPYC, Intel Xeon).", "rev-vdW-DF2 relaxations from a saddle's two sides in VASP, with the learned potential PET-MAD choosing the steps, 2 runs (62 atoms): 1,808 to 3,863 s each on 16 vCPUs (AMD EPYC).", "rev-vdW-DF2 relaxation of a molecule, and its single points in four functionals, in VASP (2 atoms): 132 s on 16 vCPUs (AMD EPYC)."]}